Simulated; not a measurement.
{"formula": "W2As3", "space_group": "C2/m", "property": "relaxed structure and formation energy", "method": {"name": "r²SCAN", "program": "our DFT code", "known_error": "On compounds other than oxides and halides in our tests, it missed measured formation enthalpies by 0.06 eV per atom and volumes by 1.6% on average. Its competing phases and elements may have used any of our builds. Put on one zero, their energies agreed within 0.13 meV per atom in nine of ten, but about one magnetic run in fifty ended in another state."}, "notes": ["A learned potential took the relaxation's first steps, and DFT finished it. No distortion of lower symmetry was looked for, except any that an order of spins or orbitals brings, so the crystal may be unstable against one.", "The values with spin–orbit coupling rest on a further run, with no atom moved. All the others leave it out. In our tests on six compounds, our DFT code and VASP differed by 0.01 eV per atom on average in the coupling's effect on the formation energy.", "The hull is built from a list of measured and predicted phases of these elements, in the same method. Most of those were relaxed by a learned potential and then loosely by DFT, which in a few left the potential's cell as it was.", "In our tests the cohesive energies of 22 transition metals missed by 0.4 eV per atom on average, and a compound carries its elements' errors in proportion.", "The states at the Fermi level are averaged over about 0.1 eV.", "A label such as W1 counts that element's sites, in the structure's order.", "The formation energy is relative to bcc W and black As (not its usual form).", "Our list of phases has no other structure of this formula, so none was compared."], "structure": {"cell": {"a": 13.346, "b": 3.319, "c": 9.612, "beta": 124.82}, "sites": [["W", "4i", 0.1529, 0, 0.3727], ["W", "4i", 0.2522, 0, 0.1274], ["As", "4i", 0.0854, 0, 0.8135], ["As", "4i", 0.3752, 0, 0.4542], ["As", "4i", 0.3942, 0, 0.8688]], "relaxed_in": "r²SCAN", "before_relaxation": {"source": "a calculated one from the Materials Project", "space_group": "C2/m", "cell": {"a": 13.326, "b": 3.329, "c": 9.604, "beta": 124.75}, "sites": [["W", "4i", 0.1531, 0, 0.3733], ["W", "4i", 0.2522, 0, 0.1274], ["As", "4i", 0.0854, 0, 0.8135], ["As", "4i", 0.3758, 0, 0.4545], ["As", "4i", 0.3942, 0, 0.8685]]}}, "values": {"formation_energy_eV_per_atom": -0.098, "energy_above_hull_meV_per_atom": 0, "cohesive_energy_eV_per_atom": 5.01, "band_gap_eV": 0.0, "states_at_fermi_level_per_eV_per_atom": 0.33, "unenhanced_sommerfeld_coefficient_mJ_per_K2_per_mol_of_atoms": 0.79, "density_g_per_cm3": 11.26, "volume_Å3_per_atom": 17.48, "magnetic_order": "none", "formation_energy_with_spin_orbit_eV_per_atom": -0.08, "band_gap_with_spin_orbit_eV": 0.0, "states_at_fermi_level_with_spin_orbit_per_eV_per_atom": 0.34, "dimensions_of_bonding": 3, "is_polar": false, "nearest_neighbours_Å": {"As–As": 2.49, "W–As": 2.52}, "neighbours": {"W1": "6 As at 2.53 to 2.62 Å and 5 W (2 at 2.87, 1 at 3.30 and 2 at 3.32 Å) [WAs₆ octahedron, angles 79 to 112°]", "W2": "6 As (2 at 2.52, 1 at 2.53 and 3 at 2.58 Å) and 5 W (2 at 2.93, 1 at 3.30 and 2 at 3.32 Å) [WAs₆ octahedron, angles 80 to 109°]", "As1": "4 W (2 at 2.52, 1 at 2.53 and 1 at 2.61 Å)", "As2": "4 W (2 at 2.53, 1 at 2.58 and 1 at 2.60 Å) and 1 As at 2.92 Å", "As3": "1 As at 2.49 Å and 4 W (2 at 2.58 and 2 at 2.62 Å)"}, "lowest_mixture_of_other_formulas": [{"formula": "WAs2", "space_group": "C2/m", "share_of_atoms": 0.9, "formation_energy_eV_per_atom": -0.065, "structure_is_from": "the Materials Project"}, {"formula": "W", "share_of_atoms": 0.1}], "energy_above_that_mixture_meV_per_atom": -40}, "measured": ["The measured resistivity is 315 μΩ cm, along b, at room temperature, by a six-terminal method, on a single crystal (Wang et al., arXiv:2004.00314, 2020). In this crystal's measurements, b should be the shortest and a the longest. They haven't been renamed to suit the calculated cell, which may name its axes otherwise, as may the papers.", "Measured: band gap 0 eV (metallic, no gap)."], "notes_on_the_results": {"notes": ["Through its 6 As, each W shares a face with 1 W, edges with 4 W, and corners with 7 W (W–As–W 125 to 136°).", "The relaxed crystal is itself among the listed phases, one from the Materials Project, and the Materials Project or the COD lists a sample in its space group.", "No lower state came from starting with parallel spins."]}, "run_times": {"relaxation_and_ground_state": ["Our DFT code, r²SCAN single point, 5 runs (10 atoms): from 8 s (225 k-points, light settings) to 42 s (540 k-points) on 4 vCPUs, summing to 1.9 min.", "Our DFT code, r²SCAN relaxation (10 atoms, 240 k-points, 8 steps): 23 s on 16 vCPUs (AMD EPYC).", "Our DFT code, r²SCAN single point with band energies (10 atoms, 288 k-points, bands at 347 k-points): 28 s on 4 vCPUs (AMD EPYC 9R45).", "Our DFT code, r²SCAN single point with density of states (10 atoms, 108 k-points, 864-point k-mesh for the density of states): 15 s on 16 vCPUs (AMD EPYC).", "Our DFT code, r²SCAN+SOC single point with density of states (10 atoms, 108 k-points, 864-point k-mesh for the density of states): 4 s on one H100 GPU.", "Together these used 19 vCPU-minutes and 4 s of an H100."]}}